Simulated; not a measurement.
{"formula": "Tl2CeP2S7", "space_group": "P2_1/c", "property": "surface energy and band edges", "of": {"face": "(1 0 -2)", "termination": "Tl, with S at 0.79 Å beneath it as cut"}, "method": {"name": "r²SCAN+rVV10 on a slab", "program": "dft", "known_error": "We haven't tested such a face's values against measurement."}, "notes": ["The slab was started in the crystal's magnetic order, and no other was tried at the face.", "Its f electrons can settle in other orbitals than the crystal's, which isn't checked directly. In our tests that moved a metal's surface energy by about 0.1 J/m², and made an oxide's far too high.", "The surface stress is rough: in our test on one face of a metal, it went from 0.8 to 1.9 N/m with the mesh and the thickness.", "The moments are sizes, for each element's outermost atoms, however deep those lie. Each is within a sphere whose radius is about 0.4 of its atom's shortest bond, so a change in that bond at the face changes the value by that alone.", "The cut breaks 10.4 Tl–S (3.39 to 3.57 Å) bonds per nm², besides 5.2 Tl–S (3.66 to 3.73 Å) contacts, for the two new faces together.", "The slab's atoms weren't shaken in DFT, so any distortion that orders the orbitals at the face may have been missed. In our tests with a U on six faces whose ions have a choice of orbitals, shaking lowered two surface energies, by 12 and 23%.", "The remaining notes are on the crystal's structure and ground state.", "r²SCAN leaves the 4f electron of trivalent Ce at the Fermi level, which can make an insulator a metal. A partly filled 4f shell has several states in r²SCAN, and a calculation can end in one that is up to 0.1 eV per atom above the lowest.", "r²SCAN+rVV10 can choose the wrong magnetic order, or give one to a crystal that really has none."], "caution": "Some of these results are doubtful; see the notes after them.", "structure": {"cell": {"a": 9.219, "b": 6.714, "c": 20.46, "beta": 107.95}, "sites": [["Tl", "4e", 0.1782, 0.0152, 0.3145], ["Tl", "4e", 0.2465, 0.5153, 0.4907], ["Ce", "4e", 0.3373, 0.0277, 0.6514], ["P", "4e", 0.034, 0.0074, 0.453], ["P", "4e", 0.4312, 0.5121, 0.334], ["S", "4e", 0.0494, 0.2445, 0.6005], ["S", "4e", 0.0734, 0.7484, 0.0997], ["S", "4e", 0.2178, 0.0003, 0.7661], ["S", "4e", 0.2622, 0.0229, 0.4885], ["S", "4e", 0.4111, 0.0577, 0.2175], ["S", "4e", 0.4486, 0.7458, 0.3994], ["S", "4e", 0.4758, 0.2376, 0.8935]], "relaxed_in": "r²SCAN+rVV10", "starting_structure": "a measured one from the Crystallography Open Database", "slab": {"atoms": 96, "thickness_A": 15.6, "surface_cell": {"a": 6.71, "b": 22.94, "gamma": 90.0}}}, "values": {"surface_energy_J_per_m2": 0.19, "ionisation_energy_eV": null, "electron_affinity_eV": null, "highest_filled_level_of_the_slab_below_the_vacuum_eV": 4.57, "tensile_surface_stress_averaged_over_directions_N_per_m": 0.2, "outer_atoms_move_out_from_slab_middle_A": {"Tl": -0.34}, "moment_within_spheres_of_topmost_atoms_μB": {"Ce": 0.98}, "their_moment_within_spheres_in_the_crystal_μB": {"Ce": 0.99}}, "ground_state": {"method": "r²SCAN+rVV10", "program": "dft", "energy_above_hull_meV_per_atom": 0, "magnetic_order": "ferromagnetic", "kind_of_order_is_decided_in_this_method": false}, "notes_on_the_results": {"notes": ["Those differ slightly, which adds to the error of any difference between the runs, and can by itself fail a check.", "A thicker slab gave no result, so no band edges are given, and its other values are from one thin slab alone. A run needed more time or memory than it was given.", "The final run, on a finer mesh than the relaxation's, leaves forces of up to 0.09 eV/Å, so the moves are rough.", "The values leave out spin–orbit coupling, which takes the crystal's gap from 0.93 to 0.88 eV, and can move both band edges.", "The slab is bare and stoichiometric. A learned potential (PET-OMat) chose its cut and starting positions, from which r²SCAN+rVV10 relaxed it. A reconstruction may have been missed.", "The remaining notes are on the crystal's structure and ground state.", "Learned potentials relaxed some other structures of this formula and put them higher, and DFT didn't calculate them, so one may still be lower.", "The magnetic order is undecided, since the runs disagree on how the lowest states rank.", "Beside the open 4f shell of trivalent Ce, the gap in r²SCAN+rVV10 usually opens at the 4f levels, and one of this size was typically a third of HSE06's in our tests."]}, "run_times": {"this_property": ["The learned potential PET-OMat, first guess at the structure, which DFT may not use (48 atoms): 12 s on 4 vCPUs (Intel Xeon).", "The learned potential PET-OMat, screening and relaxations of candidate slabs, 4 runs: from 2.5 min (at most 96 atoms, 1 face) to 7.3 min (at most 96 atoms, 11 faces) on 16 vCPUs, summing to 19 min.", "r²SCAN+rVV10 relaxation in a fixed cell, with its SCF unconverged, 2 runs (96 atoms, spin-polarised, cell with vacuum): 67 min (12 k-points) and 79 min (4 k-points) on 16 vCPUs.", "r²SCAN+rVV10 relaxation in a fixed cell, with its SCF unconverged, 2 runs (spin-polarised, cell with vacuum): 32 min (96 atoms, 8 k-points) and 1.9 h (144 atoms, 4 k-points, 2 steps) on 32 vCPUs (Intel Xeon).", "r²SCAN+rVV10 relaxation in a fixed cell, 4 runs (spin-polarised, cell with vacuum): from 1.8 h (96 atoms, 12 k-points, 3 steps) to 5.1 h (144 atoms, 4 k-points, 3 steps) on 32 vCPUs, summing to 13 h.", "r²SCAN+rVV10 relaxation in a fixed cell (48 atoms, 12 k-points, spin-polarised, cell with vacuum, 14 steps): 71 min on 16 vCPUs (AMD EPYC).", "r²SCAN+rVV10 single point, with its SCF unconverged, 5 runs (spin-polarised, cell with vacuum): from 34 min (96 atoms, 10 k-points) to 4.2 h (144 atoms, 10 k-points) on 32 vCPUs (Intel Xeon), summing to 9.1 h.", "r²SCAN+rVV10 single point, with its SCF unconverged, 4 runs (48 atoms, spin-polarised): from 7.7 min (40 k-points) to 26 min (20 k-points, cell with vacuum) on 16 vCPUs, summing to 66 min.", "r²SCAN+rVV10 single point, 7 runs (spin-polarised): from 12 min (48 atoms, 40 k-points) to 2.8 h (96 atoms, 20 k-points, cell with vacuum) on 32 vCPUs, summing to 7.5 h.", "r²SCAN+rVV10 single point (48 atoms, 6 k-points, spin-polarised, cell with vacuum): 23 min on 16 vCPUs (Intel Xeon).", "r²SCAN+rVV10 single point, out of memory, 2 runs (spin-polarised, cell with vacuum): 3 s (96 atoms, 20 k-points) and 4 s (144 atoms, 10 k-points) on 32 vCPUs (Intel Xeon).", "r²SCAN+rVV10 relaxation in a fixed cell, 2 runs (12 k-points, spin-polarised, cell with vacuum): 4.6 min (96 atoms, 5 steps) and 6.3 min (48 atoms, 16 steps) on 16 vCPUs (AMD EPYC).", "r²SCAN+rVV10 single point, 3 runs (spin-polarised, cell with vacuum): from 51 s (48 atoms, 6 k-points) to 4.9 min (96 atoms, 20 k-points) on 16 vCPUs (AMD EPYC), summing to 8.8 min.", "r²SCAN+rVV10 single point with band energies (96 atoms, 20 k-points, bands at 17 k-points, spin-polarised, cell with vacuum): 7.0 min on 16 vCPUs (AMD EPYC).", "HSE06 single point with band energies (48 atoms, 4 k-points, bands at 1 k-point, spin-polarised): 1.8 h on 32 vCPUs (Intel Xeon).", "r²SCAN+rVV10 single point with band energies, 2 runs (48 atoms, bands at 1 k-point, spin-polarised): 7.7 min (18 k-points) and 12 min (9 k-points) on 16 vCPUs.", "r²SCAN+rVV10 single point with band energies (96 atoms, 20 k-points, bands at 14 k-points, spin-polarised, cell with vacuum): 2.4 h on 32 vCPUs (Intel Xeon).", "HSE06 single point, with its SCF unconverged, 4 runs (48 atoms, 6 k-points, spin-polarised, cell with vacuum): 13 to 35 min each on 16 vCPUs (Intel Xeon), summing to 78 min.", "r²SCAN+rVV10 single point with band energies, with its SCF unconverged (96 atoms, 20 k-points, bands at 14 k-points, spin-polarised, cell with vacuum): 2.2 h on 32 vCPUs (Intel Xeon).", "r²SCAN+rVV10 single point with band energies, out of memory (96 atoms, 20 k-points, bands at 14 k-points, spin-polarised, cell with vacuum): 7 s on 32 vCPUs (Intel Xeon).", "Together these used 1350 vCPU-hours.", "These runs were for 4 cuts of its faces together."]}}